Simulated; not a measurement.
{"formula": "C8H13NO6", "space_group": "P2_1", "property": "Bader charges", "method": {"name": "r²SCAN+rVV10, with Bader's analysis of the density", "program": "our DFT code", "known_error": "In our tests on over 100 crystals, our DFT code's and VASP's mean charges of an element differed by 0.01 e in the median, and by about 0.3 e at most, in perchlorates, where our DFT code's match a calculation with all the electrons."}, "notes": ["Sites are numbered by element in the order of the structure's list, and are given only where an element's atoms differ by 0.05 e or more.", "A Bader charge is not an oxidation state: in a salt it's usually smaller, and in an alloy it also counts how the atoms share the space.", "Our own script averages the atoms' charges, and gives any maximum of the density on a bond between two like atoms of a non-metal or metalloid to those atoms.", "The remaining notes are on the crystal's structure and ground state.", "In a crystal of molecules, the gap in r²SCAN+rVV10 was typically 35 to 45% narrower than by G₀W₀ in our tests."], "structure": {"cell": {"a": 6.68, "b": 5.399, "c": 12.099, "beta": 96.12}, "sites": [["C", "2a", 0.0856, 0.0095, 0.271], ["C", "2a", 0.1484, 0.5, 0.744], ["C", "2a", 0.153, 0.7394, 0.2599], ["C", "2a", 0.1481, 0.4426, 0.955], ["C", "2a", 0.1882, 0.2228, 0.7259], ["C", "2a", 0.2197, 0.5949, 0.8622], ["C", "2a", 0.2729, 0.6783, 0.3742], ["C", "2a", 0.3258, 0.9344, 0.4186], ["H", "2a", -0.0162, 0.4434, 0.9476], ["H", "2a", 0.128, 0.3889, 0.4213], ["H", "2a", 0.1485, 0.1359, 0.2132], ["H", "2a", 0.1859, 0.6041, 0.5925], ["H", "2a", 0.1742, 0.7884, 0.865], ["H", "2a", 0.1928, 0.1922, 0.6366], ["H", "2a", 0.2003, 0.2519, 0.9528], ["H", "2a", 0.2031, 0.522, 0.0352], ["H", "2a", 0.248, 0.7118, 0.1932], ["H", "2a", 0.3258, 0.1516, 0.7716], ["H", "2a", 0.3468, 0.9404, 0.5092], ["H", "2a", 0.4059, 0.5662, 0.3629], ["H", "2a", 0.4586, 0.0086, 0.384], ["O", "2a", 0.0229, 0.0932, 0.764], ["O", "2a", 0.1515, 0.0819, 0.3825], ["O", "2a", 0.1506, 0.5602, 0.4468], ["O", "2a", 0.2377, 0.6504, 0.6688], ["O", "2a", 0.4579, 0.9263, 0.0857], ["O", "2a", 0.4738, 0.2925, 0.1583], ["N", "2a", 0.4477, 0.6061, 0.8744]], "relaxed_in": "r²SCAN+rVV10", "starting_structure": "a measured one from the Crystallography Open Database"}, "values": {"mean_charges_e": {"C": 0.4, "H": 0.15, "O": -0.93, "N": 0.45}, "charges_of_unlike_sites_e": {"C1": 0.46, "C2": 0.6, "C3": 0.49, "C4": -0.01, "C5": 0.47, "C6": 0.23, "C7": 0.53, "C8": 0.44, "H1": 0.04, "H2": 0.64, "H3": 0.07, "H4": 0.63, "H5": 0.11, "H6": 0.04, "H7": 0.05, "H8": 0.05, "H9": 0.07, "H10": 0.07, "H11": 0.06, "H12": 0.03, "H13": 0.07, "O1": -1.11, "O2": -1.11, "O3": -1.19, "O4": -1.19, "O5": -0.51, "O6": -0.48}, "mean_basin_volumes_Å3": {"C": 7.0, "H": 5.3, "O": 14.3, "N": 6.5}}, "ground_state": {"method": "r²SCAN+rVV10", "program": "our DFT code", "energy_above_hull_meV_per_atom": 340, "magnetic_order": "none"}, "notes_on_the_results": {"notes": ["The remaining notes are on the crystal's structure and ground state.", "Its volume ends 8% smaller than in the measured structure from which it began. The calculation leaves out thermal and zero-point expansion."]}, "run_times": {"this_property": ["Our DFT code, r²SCAN+rVV10 single point with Bader charges (56 atoms, 105 k-points): 28 s on 16 vCPUs (AMD EPYC)."]}}